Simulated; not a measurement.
{"formula": "La3ScS6", "space_group": "R-3", "property": "Bader charges", "method": {"name": "r²SCAN+rVV10, with Bader's analysis of the density", "program": "our DFT code", "known_error": "In our tests on over 100 crystals, our DFT code's and VASP's mean charges of an element differed by 0.01 e in the median, and by about 0.3 e at most, in perchlorates, where our DFT code's match a calculation with all the electrons."}, "notes": ["A Bader charge is not an oxidation state: in a salt it's usually smaller, and in an alloy it also counts how the atoms share the space.", "Our own script averages the atoms' charges, and gives any maximum of the density on a bond between two like atoms of a non-metal or metalloid to those atoms.", "The remaining notes are on the crystal's structure and ground state.", "The gap in r²SCAN+rVV10 is typically 20 to 30% too narrow, by our tests."], "caution": "The crystal's structure or ground state is in some doubt; see the notes after the results.", "structure": {"cell": {"a": 11.841, "c": 13.521}, "sites": [["La", "18f", 0.0484, 0.2715, 0.1965], ["Sc", "3a", 0, 0, 0], ["Sc", "3b", 0, 0, 0.5], ["S", "18f", 0.0263, 0.1996, 0.3994], ["S", "18f", 0.0309, 0.1892, 0.8886]], "relaxed_in": "r²SCAN+rVV10", "starting_structure": "a calculated one from the Alexandria database"}, "values": {"mean_charges_e": {"La": 1.95, "Sc": 1.9, "S": -1.29}, "mean_basin_volumes_Å3": {"La": 22.0, "Sc": 10.2, "S": 32.9}}, "ground_state": {"method": "r²SCAN+rVV10", "program": "our DFT code", "energy_above_hull_meV_per_atom": 77, "magnetic_order": "none"}, "notes_on_the_results": {"notes": ["The remaining notes are on the crystal's structure and ground state.", "The crystal lies 77 meV per atom above another structure of this formula, one built by analogy with a form of Gd₃ScS₆, in space group Pnnm."]}, "run_times": {"this_property": ["Our DFT code, r²SCAN+rVV10 single point with Bader charges (20 atoms, 81 k-points): 17 s on 16 vCPUs (AMD EPYC)."]}}